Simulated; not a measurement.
{"defect": "a vacancy of O", "passivant": "H", "place": "0.6 Å into the amorphous Si₄O₅N₂ from interface 1, Si(001) under Si₄O₅N₂", "stack": "Si₄O₅N₂ on Si(001)", "series": ["the passivants of one O vacancy (at O213, a vacancy of O) in a stack of Si₄O₅N₂ on Si(001), by the passivant", "H at the O vacancy of amorphous Si₄O₅N₂ in a stack of Si₄O₅N₂ on Si(001), by its depth at interface 1, Si(001) under Si₄O₅N₂"], "model": "The clean cell has 236 atoms and is 11.5 × 11.5 Å in the plane. It repeats 18 Å of Si and 11 Å of amorphous Si₄O₅N₂, with no vacuum. In the plane the Si has r²SCAN's lattice constant (a = 5.444 Å). The film is one small, fully bonded network of about 2.4 g/cm³, which stands in for the glass. The channel's atoms with one, two and three bonds to O or N number 4, 4 and 1 at interface 1, and 4, 5 and 3 at interface 2. The cell is one of 48 networks that were annealed by switching bonds under a model of springs, with six H atoms on chosen sorts of site. The learned potential PET-MAD relaxed the lowest, and r²SCAN chose among eight for a low energy, a clean gap, a small field in the channel and a usual density. The cell was aged until 47 anneals and pushes with PET-MAD proposed nothing that r²SCAN put 0.01 eV lower. r²SCAN then relaxed its atoms and its period. A real interface has many local structures, and this is only one.", "method": "Plane-wave PAW DFT in our DFT code, with waves that fade out about a cutoff of 510 eV and end at 561, the one k-point (¼, ¼, ¼) and 0.01 eV of Gaussian smearing. The meta-GGA r²SCAN and the screened hybrid HSE06 each relaxed all the atoms, at a fixed lattice. The learned potential PET-MAD, which knows no charge, relaxed 48 starts of the bare defect and 44 with the passivant, and proposed their forms. Rough neutral single points, and then the relaxed states' orbitals, suggested which charges could be stable with the Fermi level between about -1.6 and 2.7 eV on HSE06's scale below. No charge past ±4 was tried, nor past ±2 in a cell that differs from the clean one only by an O atom or an added H. r²SCAN relaxed the likeliest forms, and any that were built by rule, with the charge +2, +1, 0, −1 or −2 when bare and +3, +2, +1, 0 or −1 with the passivant. In each charge that the bare defect or the passivated one held, it also relaxed any new form among the lowest two that another learned potential found from those forms and 32 or more distortions. For the bare and the passivated defect that search had two rounds, whose starts and forms are counted together, repeats included. The second had more and other distortions, and handed up to twice as many forms to r²SCAN. HSE06 relaxed the lowest of them, and further starts. Each charge's lowest state was then solved again with a free spin and a search for lower electronic states. A charge counts only if it stays at the defect, and its periodic images are removed by this study's own solution of Komsa and Pasquarello's model for layered dielectrics. The single points are only of the charges that HSE06 holds. So small a cell can't show a shallow level. A layer's band edges are calculated apart, in the same functional on a k-mesh, and lined up by the potential at its inner atoms. They are the bulk material's, and lack a thin layer's confinement, though a monolayer's are those of the lone sheet. A crystal's have r²SCAN's shift from spin–orbit coupling, which nothing else has, and a glass's lie in the tails of its bands. No energy has vibrations or temperature.", "known_errors": "Against 10 measured activation energies of H₂'s reaction with dangling bonds and of the H's loss, with zero-point terms, HSE06 was 0.35 eV off on average (16% of their size). That missed our marks, but beat predicting no change between like cases. The others' mean misses were: HISS 0.36 eV (17%), r²SCAN 0.39 eV (18%). At the Si and Ge of a channel, its barriers counted from H₂ in the gas were on average 0.33 eV too low (21%), and its energies to free an H atom 0.48 eV too high (18%). Some of the measured barriers count from H₂ dissolved in the oxide, which could move that first error by 0.1 eV (6%) either way. Those are all in Si, SiGe, SiC or SiO₂, and no other material's, passivant's or step's energy was checked. r²SCAN's anharmonic X–H stretches were on average 2.6% from 12 measured ones, some of them on free surfaces. That failed our check, as it did no better between like cases than predicting no change. Against 10 measured levels of dangling bonds at Si and SiC under SiO₂, HSE06 was 0.58 eV off on average (28% of the gap). That failed our check, as it did no better between like cases than predicting no change. On Si its +1/0 levels were on average 0.31 eV too low (28%), and its 0/−1 levels 0.13 eV too high (12%). On SiC those of a C adatom over a second-layer C, which may not be the measured centre, were 2.01 eV too high (62%). Against 46 measured levels of main-group defects in bulk crystals, placed in the middle of such stacks' channels, HSE06 gave a value for 43, and was 0.13 eV off on average (7% of the gap). That missed our marks, but beat predicting no change between like cases. Against 24 measured levels of transition metals placed likewise, HSE06 was 0.18 eV off on average (13% of the gap). That passed our check. Against 9 measured levels in insulators, which are less surely assigned, HSE06 gave a value for 7, and was 0.54 eV off on average (8% of the insulator's calculated gap), mostly too low. That missed our marks, but beat predicting no change between like cases. Against 36 measured valence offsets at insulators, HSE06 was 0.73 eV off on average (36% of their size), mostly too low. That missed our marks, but beat predicting no change between like cases. HSE06's isotropic hyperfine couplings were a median of 22% from 9 measured ones. That missed our marks, but beat predicting no change between like cases. A 4×4 k-mesh moved r²SCAN's formation energies of seven defects by up to 0.03 eV (about 1%) in a stack on Si that is 12 Å wide, and a Si vacancy's by 0.18 eV (about 5%) in one of 11 Å. The search for forms had one round unless the method says two, and it can miss a lower one, above all in a glass. After one round, a harder search put some charge over 0.1 eV lower in r²SCAN in 18 of 70 random defects, by 0.55 eV on average (19% of those formation energies) and up to 1.3. After two, a third round did so in 8 of 50 others, by 0.47 eV on average (23% of those formation energies) and up to 1.0. A state with fewer than two unpaired electrons had our DFT code's light search for lower electronic states, and its standard one lowered none of 180 such states. In 139 defects, VASP's r²SCAN levels on the same structures differed by 0.02 eV on average (0.8% of the first layer's HSE06 gap). In 73 cases drawn at random, a wider search from another seed found a passivated form over 0.1 eV lower in r²SCAN for 21, by up to 3.44 eV (74% of its binding energy). In 69 cases, VASP's r²SCAN binding energy on the same structures differed by 0.03 eV on average (0.5%).", "notes": ["The lone interstitial: In HSE06's charge +1 it brings the new bond N138–H237. In HSE06's charge −1 it brings the new bond Si176–H237.", "Bare: The defect may have further levels in its own layer's wider gap, since a charge whose orbital lies in the bands of Si can't be kept on it here.", "Bare: At a level outside the gap of Si, one of the two charges would in time give its carrier to those bands. It stays at the defect here, since this thin cell's gap is wider or its own atoms hold it.", "With the passivant: The defect may have further levels in its own layer's wider gap, since a charge whose orbital lies in the bands of Si can't be kept on it here."], "conventions": "Edges, levels and orbitals count from each functional's own valence edge of Si, where that layer comes nearest to the bare defect, though a lone interstitial inside that layer counts from the edge at its own place. A built-in field makes that edge vary with depth, which moves any energy that changes the charge. A binding energy is what it takes to remove the passivant, and a reaction energy is negative where passivation gives energy off. An energy at an edge or at mid-gap has the Fermi level there in Si, and each defect in its lowest held charge. Atoms keep their numbers in the clean stack, added ones follow those, and z runs across the layers. Each near atom is at its periodic image nearest the defect, so a bond may cross the cell's edge. An IAO charge is an atom's charge in our DFT code's intrinsic atomic orbitals.", "band_edges_eV": {"HSE06": {"Si": {"valence": 0.0, "conduction": 1.13}, "amorphous Si₄O₅N₂": {"valence": -2.47, "conduction": 3.53}}, "HISS": {"Si": {"valence": 0.0, "conduction": 1.41}, "amorphous Si₄O₅N₂": {"valence": -2.8, "conduction": 4.06}}, "TASK": {"Si": {"valence": 0.0, "conduction": 1.0}, "amorphous Si₄O₅N₂": {"valence": -2.36, "conduction": 4.27}}, "r²SCAN": {"Si": {"valence": 0.0, "conduction": 0.76}, "amorphous Si₄O₅N₂": {"valence": -2.08, "conduction": 2.96}}, "G₀W₀ from HSE06, in the bulk crystal, on HSE06's scale, with no like correction to the defect's levels": {"known_error": "G₀W₀'s edges aren't shown to be better than the hybrids'. It has no vertex terms or vibrations, its gap of Si is 1.41 eV, or 26% over the 1.12 measured at room temperature, and a start from r²SCAN made seven crystals' gaps 6 to 15% narrower.", "Si": {"valence": -0.55, "conduction": 0.86}}}, "binding_energy_eV": {"against a free H atom": {"with both in charge +1": {"HSE06": 4.04, "HISS": 4.14, "r²SCAN": 4.02}, "with both in charge 0": {"HSE06": 3.05, "HISS": 3.3, "r²SCAN": 3.1}, "with both in charge −1": {"HSE06": 4.09, "HISS": 4.17, "r²SCAN": 4.09}, "at the valence edge": {"HSE06": 3.42, "HISS": 3.8, "r²SCAN": 3.2}, "at mid-gap": {"HSE06": 3.05, "HISS": 3.3, "r²SCAN": 3.17}, "at the conduction edge": {"HSE06": 3.6, "HISS": 3.8, "r²SCAN": 3.55}}, "against interstitial H, as found at one place 4.3 Å into the amorphous Si₄O₅N₂": {"at the valence edge, where HSE06 gives that the charge +1": {"HSE06": 1.77, "r²SCAN": 1.83}, "at mid-gap, where HSE06 gives that the charge +1": {"HSE06": 1.97, "r²SCAN": 2.09}, "at the conduction edge, where HSE06 gives that the charge −1": {"HSE06": 2.13, "r²SCAN": 2.09}}}, "reaction_energy_at_mid-gap_eV": {"exchanging atoms with H₂ molecules": {"HSE06": -0.79, "HISS": -1.04, "r²SCAN": -0.84}}, "effect on the gap of Si": {"bare, it is neutral across the gap; with the passivant, it has a deep level in the gap": ["HSE06", "HISS", "TASK", "r²SCAN"]}, "lowest_held_charges_as_the_Fermi_level_rises_through_that_gap": {"bare": {"HSE06": ["0"], "HISS": ["0"], "TASK": ["0"], "r²SCAN": ["0"]}, "passivated": {"HSE06": ["+1", "0", "−1"], "HISS": ["+1", "0", "−1"], "TASK": ["+1", "0", "−1"], "r²SCAN": ["+1", "0", "−1"]}}, "charge_transition_levels_eV": {"bare": {"+2/+1, which are never the lowest together in HSE06": {"HSE06": -0.09, "HISS": 0.06, "TASK": -0.42, "r²SCAN": -0.43}, "+2/0": {"HSE06": -0.36, "HISS": -0.14, "TASK": -0.67, "r²SCAN": -0.63}, "+1/0, which are never the lowest together in HSE06": {"HSE06": -0.62, "HISS": -0.35, "TASK": -0.92, "r²SCAN": -0.83}, "0/−1": {"HSE06": 1.62, "HISS": 1.78, "TASK": 1.35, "r²SCAN": 1.3}, "−1/−2": {"HSE06": 1.94, "HISS": 2.35, "TASK": 1.97, "r²SCAN": 1.6}}, "passivated": {"+1/0": {"HSE06": 0.36, "HISS": 0.5, "TASK": 0.11, "r²SCAN": 0.09}, "0/−1": {"HSE06": 0.58, "HISS": 0.9, "TASK": 0.29, "r²SCAN": 0.31}}}, "agreement_of_the_functionals": {"spread_of_the_binding_energy_at_mid-gap": "0.25 eV, or 8% of HSE06's binding energy", "all_give_the_reaction_with_the_elements_one_sign": true}, "bare_at_mid-gap_in_HSE06": [{"charge": "0", "net_spin_moment_mu_B": 0, "atoms": [{"atom": "Si157", "bonds_angstrom": {"O185": 1.618, "O202": 1.64, "N134": 1.76}, "bond_angles_degrees": [101.5, 103.5, 110.5], "iao_charge": 1.33, "iao_charge_in_the_clean_stack": 1.73}, {"atom": "Si117", "bonds_angstrom": {"O187": 1.635, "Si103": 2.433, "Si108": 2.589}, "bond_angles_degrees": [94.1, 100.7, 111.1], "iao_charge": 0.53, "iao_charge_in_the_clean_stack": 1.08}], "distances_across_the_defect_angstrom": {"Si157–Si117": 2.72}, "largest_move_of_a_host_atom_angstrom": {"within 5 Å": 0.25, "beyond": 0.07}, "included_correction_for_periodic_images_eV": 0.0}], "passivated_in_HSE06": [{"charge": "+1", "net_spin_moment_mu_B": 0, "atoms": [{"atom": "H237", "bonds_angstrom": {"Si157": 1.476}, "iao_charge": -0.2}, {"atom": "Si157", "bonds_angstrom": {"H237": 1.476, "O185": 1.607, "O202": 1.615, "N134": 1.729}, "bond_angles_degrees": [105.5, 107.0, 108.5, 109.6, 109.9, 116.1], "iao_charge": 1.49, "iao_charge_in_the_clean_stack": 1.73}, {"atom": "Si117", "bonds_angstrom": {"O187": 1.601, "Si103": 2.339, "Si108": 2.342}, "bond_angles_degrees": [118.1, 119.4, 120.2], "iao_charge": 0.88, "iao_charge_in_the_clean_stack": 1.08}], "distances_across_the_defect_angstrom": {"Si157–Si117": 4.12}, "new_bonds_angstrom": {"Si157–H237": 1.48}, "largest_move_of_a_host_atom_angstrom": {"within 5 Å": 0.73, "beyond": 0.28}, "localised_orbitals": [{"eV": 0.55, "spin": "both", "filling": 0.0, "share_on_the_near_atoms": 0.6, "largest_shares": {"Si117": 0.41}}], "included_correction_for_periodic_images_eV": 0.06}, {"charge": "0", "net_spin_moment_mu_B": 1, "atoms": [{"atom": "H237", "bonds_angstrom": {"Si157": 1.47}, "iao_charge": -0.18}, {"atom": "Si157", "bonds_angstrom": {"H237": 1.47, "O185": 1.609, "O202": 1.62, "N134": 1.731}, "bond_angles_degrees": [105.2, 106.1, 108.1, 110.4, 110.8, 116.1], "iao_charge": 1.48, "iao_charge_in_the_clean_stack": 1.73}, {"atom": "Si117", "bonds_angstrom": {"O187": 1.643, "Si103": 2.335, "Si108": 2.353}, "bond_angles_degrees": [111.7, 116.2, 116.3], "iao_charge": 0.53, "iao_charge_in_the_clean_stack": 1.08}], "distances_across_the_defect_angstrom": {"Si157–Si117": 3.86}, "new_bonds_angstrom": {"Si157–H237": 1.47}, "largest_move_of_a_host_atom_angstrom": {"within 5 Å": 0.45, "beyond": 0.19}, "hirshfeld_spins": {"Si117": 0.51}, "hyperfine_couplings_MHz": [{"atom": "Si117", "isotope": "Si-29", "isotropic": -445.2, "principal_values": [-574.8, -382.6, -378.3]}, {"atom": "Si91", "isotope": "Si-29", "isotropic": -51.3, "principal_values": [-61.8, -46.7, -45.4]}, {"atom": "Si96", "isotope": "Si-29", "isotropic": -47.5, "principal_values": [-55.4, -44.3, -42.7]}, {"atom": "O187", "isotope": "O-17", "isotropic": -30.2, "principal_values": [-46.9, -22.3, -21.3]}], "localised_orbitals": [{"eV": 0.09, "spin": "up", "filling": 1.0, "share_on_the_near_atoms": 0.62, "largest_shares": {"Si117": 0.39, "Si103": 0.07, "Si108": 0.06}}], "included_correction_for_periodic_images_eV": 0.0, "near_atoms_angstrom": {"H237": [0.04, 0.28, 0.19], "Si157": [0.69, 0.12, 1.5], "Si117": [-0.83, -1.61, -1.6], "O199": [-1.88, 1.35, -0.94], "O185": [0.36, -1.33, 2.12], "O187": [-0.82, -2.6, -0.3], "N134": [2.41, 0.15, 1.32], "O202": [0.06, 1.2, 2.52], "O188": [-2.78, 0.9, 1.36], "Si115": [-1.16, 2.47, -1.98], "H119": [2.9, 0.3, -1.75], "Si118": [3.14, -1.39, 0.66], "Si182": [-3.3, 1.17, -0.14], "Si103": [1.06, -1.68, -2.98], "Si112": [2.94, -1.19, -1.68], "Si100": [1.04, 2.21, -2.9], "Si171": [1.17, -2.69, 2.42], "O211": [-2.66, -1.69, 2.14], "Si180": [3.28, 1.7, 1.32], "Si108": [-2.82, -1.56, -2.86]}}, {"charge": "−1", "net_spin_moment_mu_B": 0, "atoms": [{"atom": "H237", "bonds_angstrom": {"Si157": 1.463}, "iao_charge": -0.17}, {"atom": "Si157", "bonds_angstrom": {"H237": 1.463, "O185": 1.612, "O202": 1.623, "N134": 1.735}, "bond_angles_degrees": [104.7, 104.8, 108.3, 110.7, 112.5, 115.7], "iao_charge": 1.47, "iao_charge_in_the_clean_stack": 1.73}, {"atom": "Si117", "bonds_angstrom": {"O187": 1.675, "Si103": 2.371, "Si108": 2.391, "Si116": 2.398}, "bond_angles_degrees": [94.2, 105.0, 108.3, 110.9, 117.5, 119.1], "iao_charge": 0.53, "iao_charge_in_the_clean_stack": 1.08}, {"atom": "Si116", "bonds_angstrom": {"N131": 1.74, "Si101": 2.322, "Si107": 2.346, "Si117": 2.398}, "bond_angles_degrees": [95.0, 104.8, 111.0, 111.1, 112.5, 120.6], "iao_charge": 0.46, "iao_charge_in_the_clean_stack": 0.85}, {"atom": "N136", "bonds_angstrom": {"Si178": 1.621, "Si115": 1.633}, "bond_angles_degrees": [144.4], "iao_charge": -1.19, "iao_charge_in_the_clean_stack": -1.11}], "distances_across_the_defect_angstrom": {"Si157–Si117": 4.45}, "new_bonds_angstrom": {"Si116–Si117": 2.4, "Si157–H237": 1.46}, "broken_bonds_angstrom": {"Si116–N136": 2.94}, "largest_move_of_a_host_atom_angstrom": {"within 5 Å": 1.23, "beyond": 0.99}, "included_correction_for_periodic_images_eV": 0.07}], "hydrogen's_vibrations_in_r²SCAN": {"charge": "0", "stretches_with_only_that_bond's_atoms_moving_per_cm": [{"bond": "Si157–H237", "length_angstrom": 1.471, "with_H": {"harmonic": 2260, "anharmonic_fundamental": 2182}, "with_D": {"harmonic": 1626, "anharmonic_fundamental": 1586}}], "harmonic_modes_of_its_H_with_all_other_atoms_held_per_cm": [788, 852, 2226], "their_zero_point_energy_eV": {"H": 0.24, "D": 0.17}}, "higher_forms_with_the_passivant": {"charge +1": {"r²SCAN": [{"eV_higher": 0.66, "net_spin_moment_mu_B": 0, "new_bonds_angstrom": {"Si117–H237": 1.5}}, {"eV_higher": 1.25, "net_spin_moment_mu_B": 0, "new_bonds_angstrom": {"N134–H237": 1.03}}, {"eV_higher": 1.54, "net_spin_moment_mu_B": 0, "new_bonds_angstrom": {"N129–H237": 1.03}}, {"eV_higher": 1.79, "net_spin_moment_mu_B": 0, "new_bonds_angstrom": {"O199–H237": 1.01}}, {"eV_higher": 2.2, "net_spin_moment_mu_B": 0, "new_bonds_angstrom": {"O187–H237": 0.98}}]}, "charge 0": {"r²SCAN": [{"eV_higher": 0.66, "net_spin_moment_mu_B": 1, "new_bonds_angstrom": {"Si117–H237": 1.49}}, {"eV_higher": 0.88, "net_spin_moment_mu_B": 1, "new_bonds_angstrom": {"Si117–H237": 1.47}}, {"eV_higher": 2.18, "net_spin_moment_mu_B": 1, "new_bonds_angstrom": {"Si116–Si117": 2.39, "O199–H237": 0.98}, "broken_bonds_angstrom": {"Si115–O199": 2.7, "Si116–N136": 2.89}}, {"eV_higher": 2.29, "net_spin_moment_mu_B": 1, "new_bonds_angstrom": {"Si116–Si117": 2.4, "N134–H237": 1.03}, "broken_bonds_angstrom": {"Si116–N136": 2.97}}, {"eV_higher": 2.46, "net_spin_moment_mu_B": 1, "new_bonds_angstrom": {"Si116–Si117": 2.4, "O187–H237": 0.98}, "broken_bonds_angstrom": {"Si116–N136": 2.92}}, {"eV_higher": 2.54, "net_spin_moment_mu_B": 1, "new_bonds_angstrom": {"Si116–Si117": 2.4, "N129–H237": 1.03}, "broken_bonds_angstrom": {"Si116–N136": 2.97}}]}, "charge −1": {"r²SCAN": [{"eV_higher": 0.78, "net_spin_moment_mu_B": 0, "new_bonds_angstrom": {"Si157–H237": 1.46}}, {"eV_higher": 2.25, "net_spin_moment_mu_B": 0, "new_bonds_angstrom": {"Si116–Si117": 2.4, "N134–H237": 1.03}, "broken_bonds_angstrom": {"Si116–N136": 2.98}}, {"eV_higher": 3.19, "net_spin_moment_mu_B": 0, "new_bonds_angstrom": {"Si116–Si117": 2.41, "N129–H237": 1.03}, "broken_bonds_angstrom": {"Si116–N136": 2.98}}]}}, "charges_tried_and_not_held_with_the_passivant": {"r²SCAN": {"+3": "a hole lay in the stack's own filled states, wholly or in part", "+2": "a hole lay in the stack's own filled states, wholly or in part"}}, "run_times": ["r²SCAN relaxation in our DFT code, 53 runs (235 to 237 atoms): 60 to 963 s each on 16 vCPUs (AMD EPYC, AMD EPYC 9755, Intel Xeon, Intel Xeon 6975P-C).", "search of the defect's forms with the learned potential PET-MAD, 6 runs (235 to 237 atoms): 206 to 648 s each on 16 vCPUs (AMD EPYC, Intel Xeon).", "r²SCAN single point with a search for lower states in our DFT code, 9 runs (235 to 237 atoms): 89 to 739 s each on 16 vCPUs (AMD EPYC, Intel Xeon).", "r²SCAN rough single points on the proposed forms in our DFT code, 11 runs (235 to 237 atoms): 29 to 180 s each on 16 vCPUs (AMD EPYC, Intel Xeon).", "relaxations with a learned potential, and not DFT, 21 runs (235 to 237 atoms): 3 to 14 s each on one shared H100.", "HSE06 relaxation in our DFT code, 6 runs (235 to 236 atoms): 245 to 1,806 s each on 16 vCPUs (AMD EPYC, Intel Xeon).", "HSE06 single point with a search for lower states in our DFT code, 4 runs (236 to 237 atoms): 29 to 33 s each on one H200.", "HSE06 single point with a search for lower states in our DFT code, 5 runs (235 atoms): 585 to 1,630 s each on 32 vCPUs (AMD EPYC, AMD EPYC 9755, Intel Xeon).", "HISS single point with a search for lower states in our DFT code, 5 runs (235 atoms): 586 to 2,258 s each on 32 vCPUs (AMD EPYC, AMD EPYC 9755, Intel Xeon).", "HISS single point with a search for lower states in our DFT code (236 atoms): 48 s on one H200.", "TASK single point with a search for lower states in our DFT code, 8 runs (235 to 236 atoms): 11 to 17 s each on one H100.", "TASK single point with a search for lower states in our DFT code (236 atoms): 90 s on 16 vCPUs (AMD EPYC).", "r²SCAN relaxation in our DFT code, 36 runs (236 atoms): 10 to 23 s each on one H100.", "r²SCAN single point with a search for lower states in our DFT code, 4 runs (236 atoms): 10 to 19 s each on one H100.", "HSE06 relaxation in our DFT code, 3 runs (236 atoms): 15 to 21 s each on one H100.", "HSE06 single point with a search for lower states in our DFT code, 3 runs (236 atoms): 29 to 35 s each on one H100.", "HISS single point with a search for lower states in our DFT code, 3 runs (236 atoms): 45 to 59 s each on one H100.", "r²SCAN displacements of hydrogen in our DFT code (236 atoms): 1,085 s on 16 vCPUs (AMD EPYC 9755).", "HSE06 relaxation in our DFT code, 4 runs (237 atoms): 14 to 27 s each on one H200."]}